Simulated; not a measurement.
{"formula": "Cs3K2AgCl6", "space_group": "C2/m", "property": "effective masses", "method": {"name": "r²SCAN+rVV10 without spin–orbit coupling or phonons, as the bare bands' conductivity masses, averaged over each edge's carriers at 300 K", "program": "The DFT code and BoltzTraP2 26.3.1", "known_error": "We have no test on bands as narrow as its holes', whose masses depend strongly on the functional, and whose real carriers often hop as small polarons, while in our tests the electrons' masses of 12 semiconductors were 8% off HSE06's."}, "notes": ["A carrier's mass is the harmonic mean over directions.", "The distance to the next band is the least at one k-point, among the states within 0.1 eV of the edge.", "A density-of-states mass gives the effective density of states at 300 K, and can lie under the conductivity mass where a band isn't parabolic.", "Values are capped at 50 mₑ. A heavier mass is only rough, and the interpolation's noise can make it far too light.", "The remaining notes are on the crystal's structure and ground state.", "r²SCAN+rVV10 puts Cu's and Ag's filled d levels too high, so such a compound's gap is typically 1 to 2 eV too narrow, and can close."], "caution": "The crystal's structure or ground state is in some doubt; see the notes after the results.", "structure": {"cell": {"a": 7.8, "b": 13.383, "c": 8.009, "beta": 108.98}, "sites": [["Cs", "2a", 0, 0, 0], ["Cs", "4g", 0, 0.3264, 0], ["K", "4h", 0, 0.1646, 0.5], ["Ag", "2d", 0, 0.5, 0.5], ["Cl", "4i", 0.2575, 0, 0.7176], ["Cl", "8j", 0.2783, 0.1546, 0.2961]], "relaxed_in": "r²SCAN+rVV10", "starting_structure": "a calculated one from the Alexandria database"}, "values": {"electron_mass_mₑ": 0.45, "electron_masses_by_direction_mₑ": {"at 5° from a": 0.44, "along b": 0.45, "at 5° from the normal to the ab plane": 0.47}, "electron_density_of_states_mass_mₑ": 0.45, "effective_density_of_conduction_states_at_300_K_per_cm3": 7.5e+18, "conduction_bottom_at": "Γ", "distance_to_the_next_conduction_band_eV": 1.65, "hole_mass_mₑ": "over 50", "hole_masses_by_direction_mₑ": {"along b": "over 50", "at 13° from [101]": "over 50", "at 14° from [10−1]": "over 50"}, "hole_density_of_states_mass_mₑ": 20, "effective_density_of_valence_states_at_300_K_per_cm3": 2.2e+21, "valence_top_at": "Γ", "distance_to_the_next_valence_band_eV": 0.09}, "ground_state": {"method": "r²SCAN+rVV10", "program": "dft", "energy_above_hull_meV_per_atom": 67, "magnetic_order": "none"}, "notes_on_the_results": {"notes": ["Holes, whose edge lies at Γ: 88 mₑ along b, 90 at 13° from [101] and 180 at 14° from [10−1], with a harmonic mean of 110. Their density-of-states mass, with all bands and valleys, is 19.6 mₑ. At the edge's own wavevector, the next band lies 0.20 eV lower. Among the states within 0.1 eV of the edge, that vertical distance falls to about 0.09 eV.", "The remaining notes are on the crystal's structure and ground state.", "The crystal's relaxation moved far from the starting structure."]}, "run_times": {"this_property": ["r²SCAN+rVV10 single point with band energies, 5 runs (12 atoms, 3×3×3 k-mesh): from 10 s (bands at 120 k-points) to 21 s (bands at 320 k-points) on 16 vCPUs (Intel Xeon), summing to 79 s.", "BoltzTraP2, band interpolation and Boltzmann transport (12 atoms, 3 bands, 392 irreducible k-points): 4 s on 4 vCPUs (Intel Xeon).", "Together these used 21 vCPU-minutes."]}}